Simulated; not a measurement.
{"series": "the step X–H + H on an anion → bare X + H₂, in a cell of charge +1 (X is the site's own atom), at the dangling bonds in a stack of Al₂O₃ on As-terminated In₀.₅Ga₀.₅As(001)", "what_changes": "the site", "about": "These values are gathered from the members' own records, and the series may have further members that aren't given here. A pair of members is compared in the methods that have both. The methods disagree on it if two put it in opposite orders, each by more than any stated margin, and it's otherwise too close to tell if one is within that margin. Signs are counted likewise. A percentage is null where the mean size is within the margin. Agreement between methods doesn't show that they're right.", "quantities": [{"quantity": "the barrier from the start, in eV", "methods_and_checks": ["Plane-wave PAW DFT, with waves that fade out about a cutoff of 510 eV and end at 561, the one k-point (¼, ¼, ¼) and 0.01 eV of Gaussian smearing. A learned potential proposed each route, and r²SCAN and HSE06 each relaxed its ends and its elastic band, unless a member's note says otherwise. The other hybrids are single points on HSE06's path, and the other functionals on r²SCAN's. Each member has its own lowest route, so the partner atoms can differ, as well as what the series changes. A route has a start and an end. Each is this route's own local minimum, with the reactants or the products side by side, and their lowest form can lie well under it. A site alone was relaxed once from the clean stack's structure, with no search for lower forms. Against 10 measured activation energies of H₂'s reaction with dangling bonds and of the H's loss, with zero-point terms, HSE06 was 0.35 eV off on average (16% of their size). That missed our marks, but beat predicting no change between like cases. The others' mean misses were: HISS 0.36 eV (17%), r²SCAN 0.39 eV (18%). At the Si and Ge of a channel, its barriers counted from H₂ in the gas were on average 0.33 eV too low (21%), and its energies to free an H atom 0.48 eV too high (18%). Some of the measured barriers count from H₂ dissolved in the oxide, which could move that first error by 0.1 eV (6%) either way. Those are all in Si, SiGe, SiC or SiO₂, and no other material's, passivant's or step's energy was checked. For Al₂O₃ on As-terminated In₀.₅Ga₀.₅As(001), the HSE06 barrier for holes from In₀.₅Ga₀.₅As into amorphous Al₂O₃, as a mean over its interfaces, is 1.17 eV (44%) over one laboratory's measurement. For Al₂O₃ on As-terminated In₀.₅Ga₀.₅As(001), the HSE06 barrier for electrons from the valence edge of In₀.₅Ga₀.₅As into amorphous Al₂O₃, as a mean over its interfaces, is 1.76 eV (52%) under the median of 2 laboratories' measurements. On Al₂O₃ on As-terminated In₀.₅Ga₀.₅As(001): Its faces' As was allowed to bond to the film's metal but not to O, which sets a large dipole. Seven As atoms there are threefold. In HSE06 the film's bands, and probably its defects' levels with them, lie 1.7 eV lower against the channel than on a cation-terminated (001) face, and the barrier for electrons is 1.1 eV in place of 2.8. Measured barriers are nearer the latter."], "members": [{"member": "a dangling bond on As, backed by one Al, one Ga and one In, at H106, 1.1 Å into the In₀.₅Ga₀.₅As from interface 1, the upper As-terminated (001) face of In₀.₅Ga₀.₅As under Al₂O₃", "note": "In HSE06 and r²SCAN the step between the relaxed ends differs from its name, as As98–As101 also forms.", "HSE06": 1.04, "HISS": 1.24, "r²SCAN": 0.92}, {"member": "a dangling bond on As, backed by one As, one Ga and one In, at H105, 1.3 Å into the In₀.₅Ga₀.₅As from interface 1, the upper As-terminated (001) face of In₀.₅Ga₀.₅As under Al₂O₃", "note": "In r²SCAN another route's start, with the reactants placed otherwise, lies 0.35 eV under this one's, so the barrier from there is that much higher.", "HSE06": 0.95, "HISS": 1.15, "r²SCAN": 0.75}, {"member": "a dangling bond on As, backed by one As, one Ga and one In, at H108, 1.4 Å into the In₀.₅Ga₀.₅As from interface 2, the lower As-terminated (001) face of In₀.₅Ga₀.₅As under Al₂O₃", "note": "In HSE06 and r²SCAN the step between the relaxed ends differs from its name, as As4–As20 also forms. In HSE06 the path passes a well of at least 0.38 eV, so it is more than one step, and only one of its tops was climbed.", "HSE06": 1.04, "HISS": 1.21, "r²SCAN": 0.87}], "agreement": {"margin": 0.05, "all methods": {"on_each_member's_sign": {"agree": 3, "disagree": 0}, "on_each_pair's_order": {"agree": 2, "disagree": 0, "too_close_to_tell": 1}}, "HISS against HSE06": {"on_each_member's_sign": {"agree": 3, "disagree": 0}, "on_each_pair's_order": {"agree": 2, "disagree": 0, "too_close_to_tell": 1}, "mean_difference": 0.19, "mean_absolute_difference_as_percent_of_the_mean_size": 18.8, "mean_absolute_difference_in_changes_between_members_as_percent_of_their_mean_size": 33.3}, "r²SCAN against HSE06": {"on_each_member's_sign": {"agree": 3, "disagree": 0}, "on_each_pair's_order": {"agree": 2, "disagree": 0, "too_close_to_tell": 1}, "mean_difference": -0.163, "mean_absolute_difference_as_percent_of_the_mean_size": 16.2, "mean_absolute_difference_in_changes_between_members_as_percent_of_their_mean_size": 88.9}}}, {"quantity": "the reverse barrier, in eV", "methods_and_checks": ["Plane-wave PAW DFT, with waves that fade out about a cutoff of 510 eV and end at 561, the one k-point (¼, ¼, ¼) and 0.01 eV of Gaussian smearing. A learned potential proposed each route, and r²SCAN and HSE06 each relaxed its ends and its elastic band, unless a member's note says otherwise. The other hybrids are single points on HSE06's path, and the other functionals on r²SCAN's. Each member has its own lowest route, so the partner atoms can differ, as well as what the series changes. A route has a start and an end. Each is this route's own local minimum, with the reactants or the products side by side, and their lowest form can lie well under it. A site alone was relaxed once from the clean stack's structure, with no search for lower forms. Against 10 measured activation energies of H₂'s reaction with dangling bonds and of the H's loss, with zero-point terms, HSE06 was 0.35 eV off on average (16% of their size). That missed our marks, but beat predicting no change between like cases. The others' mean misses were: HISS 0.36 eV (17%), r²SCAN 0.39 eV (18%). At the Si and Ge of a channel, its barriers counted from H₂ in the gas were on average 0.33 eV too low (21%), and its energies to free an H atom 0.48 eV too high (18%). Some of the measured barriers count from H₂ dissolved in the oxide, which could move that first error by 0.1 eV (6%) either way. Those are all in Si, SiGe, SiC or SiO₂, and no other material's, passivant's or step's energy was checked. For Al₂O₃ on As-terminated In₀.₅Ga₀.₅As(001), the HSE06 barrier for holes from In₀.₅Ga₀.₅As into amorphous Al₂O₃, as a mean over its interfaces, is 1.17 eV (44%) over one laboratory's measurement. For Al₂O₃ on As-terminated In₀.₅Ga₀.₅As(001), the HSE06 barrier for electrons from the valence edge of In₀.₅Ga₀.₅As into amorphous Al₂O₃, as a mean over its interfaces, is 1.76 eV (52%) under the median of 2 laboratories' measurements. On Al₂O₃ on As-terminated In₀.₅Ga₀.₅As(001): Its faces' As was allowed to bond to the film's metal but not to O, which sets a large dipole. Seven As atoms there are threefold. In HSE06 the film's bands, and probably its defects' levels with them, lie 1.7 eV lower against the channel than on a cation-terminated (001) face, and the barrier for electrons is 1.1 eV in place of 2.8. Measured barriers are nearer the latter."], "members": [{"member": "a dangling bond on As, backed by one Al, one Ga and one In, at H106, 1.1 Å into the In₀.₅Ga₀.₅As from interface 1, the upper As-terminated (001) face of In₀.₅Ga₀.₅As under Al₂O₃", "note": "In HSE06 and r²SCAN the step between the relaxed ends differs from its name, as As98–As101 also forms.", "HSE06": 0.78, "HISS": 0.94, "r²SCAN": 0.75}, {"member": "a dangling bond on As, backed by one As, one Ga and one In, at H105, 1.3 Å into the In₀.₅Ga₀.₅As from interface 1, the upper As-terminated (001) face of In₀.₅Ga₀.₅As under Al₂O₃", "note": "In r²SCAN another route's start, with the reactants placed otherwise, lies 0.35 eV under this one's, so the barrier from there is that much higher.", "HSE06": 1.2, "HISS": 1.41, "r²SCAN": 1.27}], "agreement": {"margin": 0.05, "all methods": {"on_each_member's_sign": {"agree": 2, "disagree": 0}, "on_each_pair's_order": {"agree": 1, "disagree": 0}}, "HISS against HSE06": {"on_each_member's_sign": {"agree": 2, "disagree": 0}, "on_each_pair's_order": {"agree": 1, "disagree": 0}, "mean_difference": 0.185, "mean_absolute_difference_as_percent_of_the_mean_size": 18.7, "mean_absolute_difference_in_changes_between_members_as_percent_of_their_mean_size": 11.9}, "r²SCAN against HSE06": {"on_each_member's_sign": {"agree": 2, "disagree": 0}, "on_each_pair's_order": {"agree": 1, "disagree": 0}, "mean_difference": 0.02, "mean_absolute_difference_as_percent_of_the_mean_size": 5.1, "mean_absolute_difference_in_changes_between_members_as_percent_of_their_mean_size": 23.8}}}, {"quantity": "the reaction energy, in eV", "methods_and_checks": ["Plane-wave PAW DFT, with waves that fade out about a cutoff of 510 eV and end at 561, the one k-point (¼, ¼, ¼) and 0.01 eV of Gaussian smearing. A learned potential proposed each route, and r²SCAN and HSE06 each relaxed its ends and its elastic band, unless a member's note says otherwise. The other hybrids are single points on HSE06's path, and the other functionals on r²SCAN's. Each member has its own lowest route, so the partner atoms can differ, as well as what the series changes. A route has a start and an end. Each is this route's own local minimum, with the reactants or the products side by side, and their lowest form can lie well under it. A site alone was relaxed once from the clean stack's structure, with no search for lower forms. Against 10 measured activation energies of H₂'s reaction with dangling bonds and of the H's loss, with zero-point terms, HSE06 was 0.35 eV off on average (16% of their size). That missed our marks, but beat predicting no change between like cases. The others' mean misses were: HISS 0.36 eV (17%), r²SCAN 0.39 eV (18%). At the Si and Ge of a channel, its barriers counted from H₂ in the gas were on average 0.33 eV too low (21%), and its energies to free an H atom 0.48 eV too high (18%). Some of the measured barriers count from H₂ dissolved in the oxide, which could move that first error by 0.1 eV (6%) either way. Those are all in Si, SiGe, SiC or SiO₂, and no other material's, passivant's or step's energy was checked. For Al₂O₃ on As-terminated In₀.₅Ga₀.₅As(001), the HSE06 barrier for holes from In₀.₅Ga₀.₅As into amorphous Al₂O₃, as a mean over its interfaces, is 1.17 eV (44%) over one laboratory's measurement. For Al₂O₃ on As-terminated In₀.₅Ga₀.₅As(001), the HSE06 barrier for electrons from the valence edge of In₀.₅Ga₀.₅As into amorphous Al₂O₃, as a mean over its interfaces, is 1.76 eV (52%) under the median of 2 laboratories' measurements. On Al₂O₃ on As-terminated In₀.₅Ga₀.₅As(001): Its faces' As was allowed to bond to the film's metal but not to O, which sets a large dipole. Seven As atoms there are threefold. In HSE06 the film's bands, and probably its defects' levels with them, lie 1.7 eV lower against the channel than on a cation-terminated (001) face, and the barrier for electrons is 1.1 eV in place of 2.8. Measured barriers are nearer the latter."], "members": [{"member": "a dangling bond on As, backed by one Al, one Ga and one In, at H106, 1.1 Å into the In₀.₅Ga₀.₅As from interface 1, the upper As-terminated (001) face of In₀.₅Ga₀.₅As under Al₂O₃", "note": "In HSE06 and r²SCAN the step between the relaxed ends differs from its name, as As98–As101 also forms.", "HSE06": 0.25, "HISS": 0.3, "r²SCAN": 0.17}, {"member": "a dangling bond on As, backed by one As, one Ga and one In, at H105, 1.3 Å into the In₀.₅Ga₀.₅As from interface 1, the upper As-terminated (001) face of In₀.₅Ga₀.₅As under Al₂O₃", "note": "In r²SCAN another route's start, with the reactants placed otherwise, lies 0.35 eV under this one's, so the barrier from there is that much higher.", "HSE06": -0.25, "HISS": -0.26, "r²SCAN": -0.52}], "agreement": {"margin": 0.05, "all methods": {"on_each_member's_sign": {"agree": 2, "disagree": 0}, "on_each_pair's_order": {"agree": 1, "disagree": 0}}, "HISS against HSE06": {"on_each_member's_sign": {"agree": 2, "disagree": 0}, "on_each_pair's_order": {"agree": 1, "disagree": 0}, "mean_difference": 0.02, "mean_absolute_difference_as_percent_of_the_mean_size": 12.0, "mean_absolute_difference_in_changes_between_members_as_percent_of_their_mean_size": 12.0}, "r²SCAN against HSE06": {"on_each_member's_sign": {"agree": 2, "disagree": 0}, "on_each_pair's_order": {"agree": 1, "disagree": 0}, "mean_difference": -0.175, "mean_absolute_difference_as_percent_of_the_mean_size": 70.0, "mean_absolute_difference_in_changes_between_members_as_percent_of_their_mean_size": 38.0}}}]}